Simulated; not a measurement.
{"formula": "BSb", "space_group": "F-43m", "property": "cell", "units": {"volume": "Å³ per atom", "a": "Å"}, "notes": ["A calculated cell leaves out zero-point and thermal expansion, unless its method names them.", "The starting structure is a calculated one from the Materials Project, with 2 atoms in the primitive cell.", "A method without structure_from relaxed the crystal itself. Its time sums all of its runs on this crystal, with any search of magnetic orders. A method with structure_from starts from that ground state, whose runs its time leaves out, and so does one with relaxed_again_from, which then relaxes the crystal by its own method. Runs on elements and free atoms, which many crystals share, are mostly left out too. Machines differ, so like runs' times can differ severalfold. K-points are counted before symmetry."], "calculated": {"the local density approximation": [{"method": "LDA", "program": "our DFT code", "values": {"volume": 17.4, "a": 5.183}, "vCPU_hours": 0.061, "longest_run": "Our DFT code, LDA single point with band energies (2 atoms, 9×9×9 k-mesh, bands at 6 k-points): 9 s on 4 vCPUs (Intel Xeon)"}], "GGAs": [{"method": "AM05", "program": "VASP 6.6.1", "values": {"volume": 17.78, "a": 5.22}}, {"method": "BLYP", "program": "our DFT code", "values": {"volume": 19.19, "a": 5.355}, "vCPU_hours": 0.073, "longest_run": "Our DFT code, BLYP relaxation (2 atoms, 8×8×8 k-mesh, 5 steps): 16 s on 4 vCPUs (Intel Xeon)"}, {"method": "PBE", "program": "VASP 6.6.1", "values": {"volume": 18.31, "a": 5.272}}, {"method": "PBE", "program": "our DFT code", "values": {"volume": 18.31, "a": 5.272}, "vCPU_hours": 0.037, "longest_run": "Our DFT code, PBE single point (2 atoms, 6×6×6 k-mesh, spin-polarised): 5 s on 4 vCPUs (AMD EPYC)"}, {"method": "PBEsol", "program": "our DFT code", "values": {"volume": 17.79, "a": 5.221}, "vCPU_hours": 0.067, "longest_run": "Our DFT code, PBEsol single point with band energies (2 atoms, 9×9×9 k-mesh, bands at 132 k-points): 12 s on 4 vCPUs (Intel Xeon)"}, {"method": "PBEsol", "program": "VASP 6.6.1", "values": {"volume": 17.8, "a": 5.222}}, {"method": "revPBE", "program": "our DFT code", "values": {"volume": 18.61, "a": 5.3}, "vCPU_hours": 0.067, "longest_run": "Our DFT code, revPBE single point (2 atoms, 1,024 k-points): 13 s on 4 vCPUs (Intel Xeon)"}, {"method": "RPBE", "program": "our DFT code", "values": {"volume": 18.71, "a": 5.309}, "vCPU_hours": 0.057, "longest_run": "Our DFT code, RPBE relaxation (2 atoms, 8×8×8 k-mesh, 5 steps): 9 s on 4 vCPUs (Intel Xeon)"}], "GGAs with dispersion forces": [{"method": "BEEF-vdW", "program": "VASP 6.6.1", "values": {"volume": 18.56, "a": 5.295}}, {"method": "optB86b-vdW", "program": "VASP 6.6.1", "values": {"volume": 18.16, "a": 5.257}}, {"method": "optB88-vdW", "program": "VASP 6.6.1", "values": {"volume": 18.39, "a": 5.279}}, {"method": "PBE+D3", "program": "our DFT code", "values": {"volume": 17.79, "a": 5.221}, "vCPU_hours": 0.04, "longest_run": "Our DFT code, PBE+D3 single point (2 atoms, 6×6×6 k-mesh, spin-polarised): 6 s on 4 vCPUs (AMD EPYC)"}, {"method": "rev-vdW-DF2", "program": "VASP 6.6.1", "values": {"volume": 18.17, "a": 5.258}}, {"method": "revPBE+D3", "program": "our DFT code", "values": {"volume": 17.56, "a": 5.198}, "vCPU_hours": 0.066, "longest_run": "Our DFT code, revPBE+D3 relaxation (2 atoms, 8×8×8 k-mesh, 4 steps): 12 s on 4 vCPUs (Intel Xeon)"}, {"method": "rVV10", "program": "VASP 6.6.1", "values": {"volume": 18.63, "a": 5.302}}, {"method": "vdW-DF-cx", "program": "VASP 6.6.1", "values": {"volume": 18.01, "a": 5.243}}, {"method": "vdW-DF2", "program": "VASP 6.6.1", "values": {"volume": 19.55, "a": 5.387}}, {"method": "vdW-DF3-opt2", "program": "VASP 6.6.1", "values": {"volume": 18.1, "a": 5.251}}], "meta-GGAs": [{"method": "LAK", "program": "VASP 6.6.1", "values": {"volume": 18.89, "a": 5.326}}, {"method": "MS2", "program": "VASP 6.6.1", "values": {"volume": 17.91, "a": 5.233}}, {"method": "revTPSS", "program": "VASP 6.6.1", "values": {"volume": 17.89, "a": 5.23}}, {"method": "r²SCAN", "program": "our DFT code", "values": {"volume": 18.07, "a": 5.248}, "vCPU_hours": 0.069, "longest_run": "Our DFT code, r²SCAN single point (2 atoms, 1,024 k-points): 11 s on 4 vCPUs (Intel Xeon)"}, {"method": "r²SCAN", "program": "VASP 6.6.1", "values": {"volume": 18.09, "a": 5.25}}, {"method": "r²SCAN", "program": "ABINIT 10.8.3", "values": {"volume": 18.04, "a": 5.246}}, {"method": "r²SCAN+D3", "program": "our DFT code", "values": {"volume": 17.84, "a": 5.226}, "vCPU_hours": 0.07, "longest_run": "Our DFT code, r²SCAN+D3 single point with band energies (2 atoms, 9×9×9 k-mesh, bands at 132 k-points): 16 s on 4 vCPUs (Intel Xeon)"}, {"method": "r²SCAN+D4", "program": "our DFT code", "values": {"volume": 17.89, "a": 5.23}, "vCPU_hours": 0.06, "longest_run": "Our DFT code, r²SCAN+D4 single point (2 atoms, 1,024 k-points): 14 s on 4 vCPUs (Intel Xeon)"}, {"method": "r²SCAN+rVV10", "program": "our DFT code", "values": {"volume": 17.93, "a": 5.235}, "vCPU_hours": 0.077, "longest_run": "Our DFT code, r²SCAN+rVV10 relaxation (2 atoms, 8×8×8 k-mesh, 4 steps): 15 s on 4 vCPUs (Intel Xeon)"}, {"method": "r²SCAN-L", "program": "VASP 6.6.1", "values": {"volume": 18.17, "a": 5.258}}, {"method": "SCAN", "program": "VASP 6.6.1", "values": {"volume": 18.07, "a": 5.248}}], "hybrid functionals": [{"method": "B3LYP", "program": "our DFT code", "values": {"volume": 18.51, "a": 5.291}, "vCPU_hours": 0.28, "longest_run": "Our DFT code, B3LYP single point with band energies (2 atoms, 7×7×7 k-mesh, bands at 2 k-points): 18 s on 16 vCPUs (Intel Xeon)"}, {"method": "HSE06", "program": "our DFT code", "values": {"volume": 17.84, "a": 5.226}, "vCPU_hours": 0.33, "longest_run": "Our DFT code, r²SCAN single point with band energies (2 atoms, 9×9×9 k-mesh, bands at 132 k-points): 17 s on 4 vCPUs (Intel Xeon)"}, {"method": "HSE06", "program": "VASP 6.6.1", "values": {"volume": 17.85, "a": 5.226}}, {"method": "HSE06+D3", "program": "our DFT code", "values": {"volume": 17.23, "a": 5.166}, "vCPU_hours": 0.31, "longest_run": "Our DFT code, HSE06+D3 relaxation (2 atoms, 6×6×6 k-mesh, 4 steps): 19 s on 16 vCPUs (Intel Xeon)"}, {"method": "HSEsol", "program": "our DFT code", "values": {"volume": 17.54, "a": 5.196}, "vCPU_hours": 0.56, "longest_run": "Our DFT code, HSEsol relaxation (2 atoms, 6×6×6 k-mesh, 4 steps): 69 s on 16 vCPUs (Intel Xeon)"}, {"method": "PBE0", "program": "our DFT code", "values": {"volume": 17.82, "a": 5.224}, "vCPU_hours": 0.62, "longest_run": "Our DFT code, PBE0 single point with band energies (2 atoms, 432 k-points, bands at 1 k-point): 57 s on 16 vCPUs (Intel Xeon)"}, {"method": "r²SCAN0", "program": "our DFT code", "values": {"volume": 17.74, "a": 5.216}, "vCPU_hours": 0.38, "longest_run": "Our DFT code, r²SCAN0 single point with band energies (2 atoms, 432 k-points, bands at 1 k-point): 20 s on 16 vCPUs (Intel Xeon)"}, {"method": "r²SCANh", "program": "our DFT code", "values": {"volume": 17.93, "a": 5.235}, "vCPU_hours": 0.28, "longest_run": "Our DFT code, r²SCANh relaxation (2 atoms, 6×6×6 k-mesh, 4 steps): 19 s on 16 vCPUs (Intel Xeon)"}]}, "without_a_value": [{"methods": ["OFR2 in VASP"], "why": "Our set-up doesn't run it."}]}